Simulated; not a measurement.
{"formula": "Y2Fe6Co6P7", "space_group": "P-6", "property": "Bader charges", "method": {"name": "r²SCAN, with Bader's analysis of the density", "program": "our DFT code", "known_error": "In our tests on over 100 crystals, our DFT code's and VASP's mean charges of an element differed by 0.01 e in the median, and by about 0.3 e at most, in perchlorates, where our DFT code's match a calculation with all the electrons."}, "notes": ["Sites are numbered by element in the order of the structure's list, and are given only where an element's atoms differ by 0.05 e or more.", "A Bader charge is not an oxidation state: in a salt it's usually smaller, and in an alloy it also counts how the atoms share the space.", "Our own script averages the atoms' charges, and gives any maximum of the density on a bond between two like atoms of a non-metal or metalloid to those atoms.", "Electrons between the atoms, as in an electride, count as an atom's unless the density has a maximum there.", "The remaining notes are on the crystal's structure and ground state.", "r²SCAN puts the magnetic metals Cr, Fe and Co too low in energy beside many of their compounds, so one that has been made can seem unstable, most of all where that element is among its competing phases.", "r²SCAN can give a metal moments that are too large, or that the real one lacks, and can choose the wrong order."], "structure": {"cell": {"a": 8.976, "c": 3.61}, "sites": [["Y", "1a", 0, 0, 0], ["Y", "1d", "1/3", "2/3", 0.5], ["Fe", "3j", 0.1002, 0.3823, 0], ["Fe", "3j", 0.4496, 0.2412, 0], ["Co", "3k", 0.0377, 0.7643, 0.5], ["Co", "3k", 0.5102, 0.0599, 0.5], ["P", "1f", "2/3", "1/3", 0.5], ["P", "3j", 0.0692, 0.6223, 0], ["P", "3k", 0.2569, 0.0366, 0.5]], "relaxed_in": "r²SCAN", "starting_structure": "a guess, made by putting other elements into another crystal's structure, and relaxing or resizing it with learned potentials"}, "values": {"mean_charges_e": {"Y": 1.71, "Fe": 0.41, "Co": -0.01, "P": -0.83}, "charges_of_unlike_sites_e": {"Fe1": 0.2, "Fe2": 0.62, "P1": -0.66, "P2": -0.86, "P3": -0.85}, "mean_basin_volumes_Å3": {"Y": 13.0, "Fe": 10.3, "Co": 10.6, "P": 14.3}}, "ground_state": {"method": "r²SCAN", "program": "our DFT code", "energy_above_hull_meV_per_atom": 22, "magnetic_order": "ferrimagnetic"}, "run_times": {"this_property": ["Our DFT code, r²SCAN single point with Bader charges (21 atoms, 504 k-points, spin-polarised): 2.9 min on 16 vCPUs (AMD EPYC)."]}}